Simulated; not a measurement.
{"material": "amorphous SiO₂/largely crystalline HfO₂ with an oxide layer of 75% U and 25% B", "family": "dipole layers between amorphous silica and largely crystalline hafnia", "design": {"dopant": "U", "codopant": "B", "share": 25}, "added_cations_1e14_per_cm2": {"B": 1.81, "U": 5.44}, "method": "Learned potentials made this structure. NEP89 quenched the two films, and PET-MAD relaxed them, and then, with every mass set to 25 u, melted the middle of the stack at 5000 K, held it at 3200 K for 4.5 ps, cooled it to 1400 K in 9 ps and then to 100 K, and relaxed it. r²SCAN at 500 eV (PAW, Γ point, dipole correction) then relaxed it for up to 12 steps, towards 0.12 eV/Å. Atoms tagged 0 stayed where the potentials put them, and those tagged 2 moved as one body. The undoped stacks' and crystalline oxides' values were calculated beforehand in the DFT code, with the same PAW files. A threshold shift is the vacuum step of a blank, which is the same stack with a layer of HfO₂, less this stack's.", "check_against_measurements": "This method missed its check: for six elements, differences between mean shifts were 0.32 V off, where 0.25 was allowed and predicting no change gives 0.44. That supports a large change's direction, and not its size. The other quantities are unchecked. No measured shift was compared for B. No measured shift was compared for U.", "limits": "There is no silicon channel, gate metal or fixed charge, and the layer was put at the interface by hand. The potentials have no explicit long-range electrostatics. PET-MAD's energies favour large dipoles more than r²SCAN's do, so it probably exaggerates differences between layers. The slab's free faces can set its gap. The melt's height is fixed by an assumed volume for each oxide, which the added thickness mostly repeats.", "note": "This is one small glass. Its step scatters from glass to glass by 0.6 to 1.2 V, depending on the layer, so only the mean of many is a prediction. A state's shares are as the DFT code divides it among the atoms, and another division would give other shares.", "zero_of_the_shifts": "The blank only adds HfO₂ to HfO₂, which should shift nothing, yet its vacuum step lies 0.26 ± 0.05 V from that of the stack with no layer, for an unknown cause. So the zero of these shifts is unsure by about that much, and those from the blank were mostly more negative than the measured ones.", "threshold_shift_of_all_cells_V": {"mean": -0.336, "standard_error": 0.064, "cells": 117, "mean_from_the_stack_with_no_layer": -0.076}, "r2SCAN": {"vacuum_step_hafnia_less_silica_eV": -0.95, "slab_gap_eV": 1.751, "highest_filled_state_shares": {"O": 0.95, "Si": 0.0, "Hf": 0.04, "U": 0.0, "B": 0.0}, "lowest_empty_state_shares": {"O": 0.12, "Si": 0.0, "Hf": 0.0, "U": 0.88, "B": 0.0}, "threshold_shift_V": -0.643, "largest_force_left_eV_per_angstrom": 0.113, "dopants": {"B": {"effective_coordination_number": 2.98, "oxygen_bond_angstrom": 1.367, "share_of_its_oxygens_on_Si": 0.2, "share_of_its_oxygens_on_Hf": 0.2}, "U": {"effective_coordination_number": 4.46, "oxygen_bond_angstrom": 2.002, "share_of_its_oxygens_on_Si": 0.23, "share_of_its_oxygens_on_Hf": 0.42}}, "Si_O_Si_bridges": 43, "oxygens_on_one_Si": 10, "O_O_bonds": 0}, "structure_from_the_learned_potentials": {"cell_angstrom": [10.5, 10.5, 30.0], "elements": "O O O Si O O Si O O Si Si Si O O Si Si O Si O Si O Si Si Si O O Si O Si O O O Si Si O O Si O O Si O O Si O O O O O O O O O O Si O Si Si O O Si O O O O O O O O Si O O O O O O O Hf Hf Hf Hf Hf Hf O Hf O Hf O O O O Hf O Hf O O O Hf O O Hf O O O O O O Hf Hf O O O O Hf Hf O O O O O O O O O O Hf O O O O O Hf Hf Hf Hf O Hf O Hf O O O O O Hf U O U O O O O O O O O O U O B U O O O U O O B O O O O O U", "tags": "10010000100000111011110111110010001010000100001011110011000110000111010121122221211111121222112222112211111121212121211121222121221122221212122111111111111111111111111111111", "positions_angstrom": [[0.518, 8.237, 12.126], [1.394, 6.51, 7.464], [8.62, 4.161, 5.207], [0.424, 6.814, 11.316], [8.257, 10.079, 8.746], [5.277, 7.773, 5.679], [3.845, 8.242, 6.246], [9.301, 0.424, 6.645], [4.945, 8.648, 9.942], [4.896, 7.31, 8.957], [1.675, 0.043, 8.832], [8.517, 4.153, 8.335], [9.757, 8.275, 7.378], [2.667, 0.768, 7.795], [8.122, 10.125, 10.349], [7.173, 3.532, 10.693], [10.401, 2.434, 12.729], [6.628, 7.547, 6.532], [4.727, 6.085, 9.959], [3.229, 1.232, 10.942], [3.962, 2.154, 9.858], [7.26, 8.084, 12.256], [4.367, 3.67, 6.25], [5.397, 9.758, 10.996], [9.123, 0.538, 11.229], [1.83, 6.011, 11.562], [9.67, 5.753, 13.836], [9.81, 5.954, 12.203], [2.022, 5.938, 6.082], [6.277, 7.185, 8.099], [8.118, 8.617, 10.973], [3.202, 4.806, 6.115], [3.911, 0.792, 6.785], [8.727, 9.536, 7.296], [6.522, 2.592, 9.539], [3.847, 7.892, 7.85], [9.013, 1.659, 12.442], [3.892, 2.138, 5.827], [4.679, 3.568, 7.839], [0.535, 7.675, 8.185], [0.061, 2.708, 6.376], [7.952, 2.748, 11.851], [7.195, 4.681, 5.877], [7.486, 8.92, 6.465], [1.434, 8.998, 8.428], [0.747, 5.16, 5.365], [1.784, 2.219, 15.812], [3.81, 9.864, 6.004], [0.158, 7.073, 9.709], [6.604, 0.175, 10.492], [5.906, 9.032, 12.356], [2.418, 2.107, 11.978], [7.202, 4.192, 7.415], [10.064, 4.243, 6.026], [8.049, 8.389, 13.611], [2.689, 5.71, 12.933], [5.148, 2.332, 8.767], [7.341, 6.294, 5.816], [0.371, 0.977, 8.631], [5.376, 5.767, 11.452], [2.225, 0.134, 10.315], [2.702, 7.331, 5.492], [9.688, 4.899, 7.478], [8.979, 2.593, 8.451], [5.714, 4.137, 5.399], [2.216, 6.744, 14.106], [4.244, 5.952, 12.562], [8.153, 4.569, 9.854], [9.943, 1.676, 7.5], [7.48, 4.253, 16.009], [5.21, 1.019, 7.781], [4.356, 0.303, 11.647], [9.92, 0.92, 24.793], [7.098, 1.559, 16.98], [7.712, 10.354, 19.34], [1.17, 3.313, 22.777], [2.923, 4.73, 23.258], [1.17, 2.067, 24.365], [8.176, 7.312, 24.368], [3.289, 8.828, 17.404], [6.422, 4.731, 23.258], [8.439, 8.418, 20.559], [2.518, 4.201, 13.512], [9.182, 1.245, 19.477], [3.044, 9.039, 13.094], [8.164, 9.817, 14.958], [9.782, 6.944, 20.953], [8.182, 8.561, 22.786], [4.879, 1.383, 18.922], [1.172, 5.84, 22.978], [9.923, 9.976, 23.271], [1.174, 8.562, 22.785], [1.483, 3.377, 20.434], [4.866, 9.04, 18.822], [9.926, 8.608, 24.748], [2.922, 8.61, 24.741], [8.172, 2.065, 24.363], [2.92, 3.363, 24.733], [9.232, 3.114, 18.819], [4.925, 8.323, 20.702], [9.921, 3.361, 24.738], [4.671, 0.592, 22.974], [9.826, 9.928, 21.076], [0.968, 0.166, 13.797], [3.238, 7.327, 20.562], [4.487, 10.39, 16.642], [10.281, 8.657, 17.672], [1.411, 6.694, 20.805], [4.674, 5.844, 22.97], [0.755, 5.49, 19.147], [6.419, 3.362, 24.729], [2.518, 4.937, 21.153], [2.92, 9.978, 23.267], [3.23, 1.834, 17.487], [2.927, 6.168, 24.786], [2.194, 3.059, 18.569], [8.174, 0.588, 22.979], [10.305, 0.037, 18.408], [4.636, 2.813, 16.526], [3.176, 10.02, 21.074], [2.921, 0.922, 24.789], [6.334, 6.268, 15.719], [1.169, 0.59, 22.98], [4.669, 3.318, 22.775], [6.421, 9.979, 23.267], [6.681, 7.498, 20.711], [6.423, 6.168, 24.786], [4.473, 7.346, 16.773], [8.177, 3.313, 22.777], [8.174, 5.841, 22.974], [6.207, 10.345, 17.95], [4.489, 1.092, 20.825], [4.67, 2.068, 24.359], [4.675, 7.314, 24.365], [9.922, 6.166, 24.791], [9.923, 4.728, 23.263], [0.374, 1.61, 20.446], [1.173, 7.313, 24.369], [1.461, 7.636, 17.076], [6.424, 8.61, 24.738], [1.046, 8.416, 19.504], [4.673, 8.566, 22.782], [6.419, 0.921, 24.787], [1.326, 10.303, 20.098], [1.667, 2.314, 13.865], [5.969, 10.127, 21.2], [6.381, 2.514, 15.46], [2.43, 0.043, 18.371], [10.148, 4.37, 21.123], [5.804, 3.321, 13.975], [5.268, 8.138, 14.726], [5.916, 4.269, 11.361], [6.243, 0.312, 14.628], [7.282, 9.329, 16.661], [9.952, 9.361, 15.785], [8.881, 7.725, 18.682], [9.243, 5.213, 19.408], [10.309, 7.054, 14.613], [5.366, 7.206, 15.776], [4.44, 9.932, 14.287], [2.892, 2.11, 21.032], [8.096, 5.65, 14.201], [7.5, 5.037, 19.8], [1.018, 5.552, 16.326], [2.707, 5.064, 16.238], [2.579, 9.301, 15.521], [7.316, 5.41, 15.313], [8.535, 1.026, 13.863], [3.67, 1.2, 14.184], [6.675, 6.652, 11.838], [0.056, 4.57, 14.56], [9.802, 5.816, 16.958], [1.21, 8.703, 14.04]]}, "structure_after_r2SCAN": {"cell_angstrom": [10.5, 10.5, 30.0], "elements": "O O O Si O O Si O O Si Si Si O O Si Si O Si O Si O Si Si Si O O Si O Si O O O Si Si O O Si O O Si O O Si O O O O O O O O O O Si O Si Si O O Si O O O O O O O O Si O O O O O O O Hf Hf Hf Hf Hf Hf O Hf O Hf O O O O Hf O Hf O O O Hf O O Hf O O O O O O Hf Hf O O O O Hf Hf O O O O O O O O O O Hf O O O O O Hf Hf Hf Hf O Hf O Hf O O O O O Hf U O U O O O O O O O O O U O B U O O O U O O B O O O O O U", "tags": "10010000100000111011110111110010001010000100001011110011000110000111010121122221211111121222112222112211111121212121211121222121221122221212122111111111111111111111111111111", "positions_angstrom": [[0.44, 8.213, 12.08], [1.394, 6.51, 7.464], [8.62, 4.161, 5.207], [0.34, 6.771, 11.288], [8.257, 10.079, 8.746], [5.277, 7.773, 5.679], [3.845, 8.242, 6.246], [9.301, 0.424, 6.645], [4.909, 8.656, 9.926], [4.896, 7.31, 8.957], [1.675, 0.043, 8.832], [8.517, 4.153, 8.335], [9.757, 8.275, 7.378], [2.667, 0.768, 7.795], [8.059, 10.104, 10.332], [7.133, 3.546, 10.657], [10.327, 2.465, 12.586], [6.628, 7.547, 6.532], [4.671, 6.086, 9.945], [3.211, 1.249, 10.932], [3.972, 2.149, 9.858], [7.179, 8.057, 12.215], [4.367, 3.67, 6.25], [5.347, 9.763, 10.984], [9.057, 0.502, 11.231], [1.716, 5.93, 11.556], [9.558, 5.761, 13.79], [9.689, 5.954, 12.154], [2.022, 5.938, 6.082], [6.277, 7.185, 8.099], [8.024, 8.583, 10.922], [3.202, 4.806, 6.115], [3.911, 0.792, 6.785], [8.727, 9.536, 7.296], [6.537, 2.581, 9.504], [3.847, 7.892, 7.85], [8.935, 1.666, 12.385], [3.892, 2.138, 5.827], [4.679, 3.568, 7.839], [0.535, 7.675, 8.185], [0.061, 2.708, 6.376], [7.87, 2.752, 11.829], [7.195, 4.681, 5.877], [7.486, 8.92, 6.465], [1.434, 8.998, 8.428], [0.747, 5.16, 5.365], [1.646, 2.196, 15.74], [3.81, 9.864, 6.004], [0.127, 7.053, 9.686], [6.553, 0.179, 10.481], [5.831, 9.007, 12.329], [2.392, 2.17, 11.92], [7.202, 4.192, 7.415], [10.064, 4.243, 6.026], [7.99, 8.401, 13.545], [2.59, 5.662, 12.924], [5.148, 2.332, 8.767], [7.341, 6.294, 5.816], [0.371, 0.977, 8.631], [5.292, 5.734, 11.434], [2.214, 0.14, 10.317], [2.702, 7.331, 5.492], [9.688, 4.899, 7.478], [8.979, 2.593, 8.451], [5.714, 4.137, 5.399], [2.139, 6.731, 14.061], [4.144, 5.877, 12.529], [8.133, 4.582, 9.848], [9.943, 1.676, 7.5], [7.371, 4.254, 15.914], [5.21, 1.019, 7.781], [4.316, 0.308, 11.662], [9.696, 0.994, 24.586], [6.952, 1.589, 16.878], [7.522, 10.346, 19.19], [0.947, 3.387, 22.57], [2.7, 4.804, 23.052], [0.947, 2.142, 24.158], [7.953, 7.386, 24.161], [3.103, 8.777, 17.372], [6.199, 4.806, 23.051], [8.171, 8.514, 20.363], [2.416, 4.171, 13.561], [8.966, 1.276, 19.302], [2.896, 9.048, 13.013], [8.062, 9.852, 14.858], [9.535, 6.984, 20.727], [7.958, 8.636, 22.579], [4.693, 1.409, 18.761], [0.949, 5.915, 22.771], [9.7, 10.051, 23.064], [0.951, 8.636, 22.578], [1.278, 3.478, 20.209], [4.714, 9.092, 18.656], [9.703, 8.683, 24.541], [2.698, 8.685, 24.534], [7.948, 2.14, 24.156], [2.697, 3.437, 24.526], [8.932, 3.21, 18.717], [4.674, 8.38, 20.518], [9.698, 3.436, 24.532], [4.448, 0.666, 22.768], [9.585, 10.059, 20.868], [0.856, 0.261, 13.714], [2.973, 7.442, 20.08], [4.321, 10.352, 16.498], [10.073, 8.688, 17.55], [1.178, 6.761, 20.576], [4.45, 5.919, 22.763], [0.572, 5.52, 18.956], [6.196, 3.436, 24.522], [2.317, 5.036, 20.955], [2.697, 10.053, 23.06], [3.044, 1.852, 17.363], [2.703, 6.242, 24.58], [1.978, 3.148, 18.332], [7.951, 0.663, 22.772], [10.075, 0.113, 18.199], [4.478, 2.786, 16.372], [2.98, 10.106, 20.884], [2.698, 0.996, 24.582], [6.182, 6.244, 15.689], [0.946, 0.664, 22.773], [4.446, 3.393, 22.568], [6.198, 10.054, 23.06], [6.435, 7.574, 20.51], [6.2, 6.243, 24.579], [4.303, 7.367, 16.658], [7.954, 3.387, 22.57], [7.951, 5.916, 22.768], [6.033, 10.393, 17.79], [4.313, 1.219, 20.682], [4.447, 2.142, 24.152], [4.452, 7.389, 24.158], [9.699, 6.241, 24.584], [9.7, 4.802, 23.056], [0.175, 1.712, 20.204], [0.95, 7.388, 24.162], [1.27, 7.623, 16.987], [6.201, 8.685, 24.532], [0.742, 8.529, 19.341], [4.45, 8.641, 22.576], [6.196, 0.996, 24.58], [1.123, 10.407, 19.939], [1.526, 2.286, 13.778], [5.747, 10.192, 20.998], [6.235, 2.557, 15.351], [2.238, 0.07, 18.21], [9.948, 4.454, 20.918], [5.678, 3.451, 13.918], [5.19, 8.138, 14.646], [5.848, 4.247, 11.305], [6.12, 0.356, 14.473], [7.155, 9.371, 16.526], [9.856, 9.397, 15.63], [8.631, 7.764, 18.501], [8.954, 5.265, 19.271], [10.212, 7.07, 14.537], [5.233, 7.21, 15.696], [4.326, 9.93, 14.223], [2.667, 2.174, 20.768], [7.981, 5.705, 14.156], [7.254, 5.066, 19.838], [0.868, 5.496, 16.382], [2.582, 5.146, 16.3], [2.423, 9.26, 15.444], [7.187, 5.428, 15.245], [8.462, 1.093, 13.829], [3.541, 1.195, 14.138], [6.583, 6.622, 11.832], [-0.06, 4.58, 14.508], [9.614, 5.806, 16.854], [1.102, 8.681, 13.985]]}, "run_times": ["melt and quench of 2 cells with the learned potential PET-MAD, 64 runs (173 atoms): 2,401 to 6,276 s each on 4 vCPUs (AMD EPYC, Intel Xeon).", "r²SCAN relaxation, 126 runs (173 atoms): 574 to 7,458 s each on 16 vCPUs (AMD EPYC, Intel Xeon).", "HSE06 single point, 4 runs (173 atoms): 693 to 2,666 s each on 16 vCPUs (AMD EPYC, Intel Xeon)."]}